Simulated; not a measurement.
{"series": "Quadrupole couplings: pairs of H in oxygen vacancies in amorphous In–Ga oxides", "what_changes": "Ga's share of the cations, and the rate of cooling where the members' names differ in it", "about": "These values are gathered from the members' own records, and the series may have further members that aren't given here. A pair of members is compared in the methods that have both. The methods disagree on it if two put it in opposite orders, each by more than any stated margin, and it's otherwise too close to tell if one is within that margin. Signs are counted likewise. A percentage is null where the mean size is within the margin. Agreement between methods doesn't show that they're right.", "quantities": [{"quantity": "the mean over a film of the size of ²H's C_Q at a hydroxyl's H at charge +2, in MHz", "methods_and_checks": ["Plane-wave PAW DFT in VASP 6.6.1, with the potentials In_d, Ga_d_GW, Zn, O and H, at 450 eV, in a periodic amorphous cell of about 72 metal atoms, made self-consistent at the one k-point (¼, ¼, ¼). Each run begins with a rough one in PBEsol, which in a charged cell gives a BRMIX warning, as it starts from neutral atoms. Every run is a single point at a structure that r²SCAN relaxed in our DFT code, in a cell that a learned potential had quenched. A defect's structure is a minimum from a search about one site. It needn't be the lowest there, nor its charge the stable one. The cell has one defect for about 100 O, and a uniform background cancels any charge. Its O are matched to the perfect film's by the least movement, which also names any vacant site, and a distance from the defect is from the nearest of that site and its H. r²SCAN and LAK are meta-GGAs, and HSE06 is a screened hybrid. A quadrupole coupling, as NMR sees it, is C_Q = eQV_zz/h, where V_zz is the largest principal value in size of the electric field gradient at the nucleus, with the atoms at rest and no spin. η is that tensor's asymmetry, from 0 to 1, and near 1 the sign of C_Q means little. Q is 2.85783 for ²H, −25.58 for ¹⁷O, 772 for ¹¹⁵In, 107 for ⁷¹Ga and 122 for ⁶⁷Zn, in mb (Pyykkö, Mol. Phys. 116, 1328, 2018), the last good to 8%. The cores are frozen, so their polarisation is left out. The atoms described are any H, any hydroxyl's O, the nearest metal to any H on metal and, where electrons are trapped, the nearby metal or pair of metals whose spheres gain most s electrons in r²SCAN. Beside an H, those must also match the metals that hold the electrons in our DFT code. If that leaves no O or no metal, the most changed one is added, which is that within 4 Å whose 1s level the defect moves most, up or down. In, Ga and Zn count as bonded to O within 2.65, 2.35 and 2.5 Å, and to H within 2.45, 2.2 and 2.25, and H to O within 1.3. Against PySCF's r²SCAN with all electrons in 11 small molecules, the gradients at In, Ga and Zn were on average 10 to 12% too small with the usual potentials, and 2 to 4% with semicore ones, which free the next s and p shells. With either they were about 4% too small at O, and 3% too large at H. In four cells of amorphous InGaZnO₄, semicore potentials raised In's by 10%, Ga's by 9% and Zn's by 4%. No value here is corrected for that. In five defects' cells with the usual potentials, a cutoff of 600 eV or four k-points moved an element's in r²SCAN by under 1% on average. No larger cell was tried, and no second code has repeated a film. Against seven measured couplings of Zn, Ga and O in crystalline oxides and hydroxides, r²SCAN's median miss was 20%, which misses our bar of 15%, LAK's 20% and HSE06's 18%. r²SCAN's were 20 to 26% too small at three Ga, 43% at the one Zn, and up to 17% too large at three O. With semicore potentials, which we tried afterwards, its median miss was 18%. We found none at In or H, or in a film. Sites with no such form, which can be most of them, give no value. Two sites that lead to one form count once, and a quantity is over those that have it in all its methods. The methods share their atoms, so they can agree on a difference that is only the sample's scatter."], "members": [{"member": "In:Ga:Zn = 1:0:0, cooled at 30 K/ps", "note": "Over 7 values, with a standard error of about 0.010.", "r²SCAN": 0.259, "LAK": 0.258, "HSE06": 0.26}, {"member": "In:Ga:Zn = 3:1:0, cooled at 10 K/ps", "note": "Over 8 values, with a standard error of about 0.017. In 1, the form leaves a lasting rearrangement of the film.", "r²SCAN": 0.229, "LAK": 0.227, "HSE06": 0.23}, {"member": "In:Ga:Zn = 2:1:0, cooled at 10 K/ps", "note": "Over 8 values, with a standard error of about 0.022. In 2, the form leaves a lasting rearrangement of the film.", "r²SCAN": 0.213, "LAK": 0.211, "HSE06": 0.214}, {"member": "In:Ga:Zn = 1:1:0, cooled at 10 K/ps", "note": "Over 8 values, with a standard error of about 0.012. In 1, the form relaxes to another structure in HSE06.", "r²SCAN": 0.241, "LAK": 0.24, "HSE06": 0.242}, {"member": "In:Ga:Zn = 1:2:0, cooled at 10 K/ps", "note": "Over 8 values, with a standard error of about 0.012. In 1, the form relaxes to another structure in HSE06. In 1, the form leaves a lasting rearrangement of the film.", "r²SCAN": 0.245, "LAK": 0.245, "HSE06": 0.247}, {"member": "In:Ga:Zn = 1:5:0, cooled at 10 K/ps", "note": "Over 9 values, with a standard error of about 0.013. In 1, the form leaves a lasting rearrangement of the film. In 1, the form lies over another that a wider search found at its site.", "r²SCAN": 0.217, "LAK": 0.216, "HSE06": 0.218}, {"member": "In:Ga:Zn = 0:1:0, cooled at 10 K/ps", "note": "Over 8 values, with a standard error of about 0.018.", "r²SCAN": 0.205, "LAK": 0.203, "HSE06": 0.205}], "agreement": {"margin": 0.032, "all methods": {"on_each_member's_sign": {"agree": 7, "disagree": 0}, "on_each_pair's_order": {"agree": 5, "disagree": 0, "too_close_to_tell": 16}}, "LAK against r²SCAN": {"on_each_member's_sign": {"agree": 7, "disagree": 0}, "on_each_pair's_order": {"agree": 5, "disagree": 0, "too_close_to_tell": 16}, "mean_difference": -0.00129, "mean_absolute_difference_as_percent_of_the_mean_size": 0.6, "mean_absolute_difference_in_changes_between_members_as_percent_of_their_mean_size": null}, "HSE06 against r²SCAN": {"on_each_member's_sign": {"agree": 7, "disagree": 0}, "on_each_pair's_order": {"agree": 5, "disagree": 0, "too_close_to_tell": 16}, "mean_difference": 0.001, "mean_absolute_difference_as_percent_of_the_mean_size": 0.4, "mean_absolute_difference_in_changes_between_members_as_percent_of_their_mean_size": null}}}, {"quantity": "the mean over a film of the size of ²H's C_Q at an H on metal at charge +2, in MHz", "methods_and_checks": ["Plane-wave PAW DFT in VASP 6.6.1, with the potentials In_d, Ga_d_GW, Zn, O and H, at 450 eV, in a periodic amorphous cell of about 72 metal atoms, made self-consistent at the one k-point (¼, ¼, ¼). Each run begins with a rough one in PBEsol, which in a charged cell gives a BRMIX warning, as it starts from neutral atoms. Every run is a single point at a structure that r²SCAN relaxed in our DFT code, in a cell that a learned potential had quenched. A defect's structure is a minimum from a search about one site. It needn't be the lowest there, nor its charge the stable one. The cell has one defect for about 100 O, and a uniform background cancels any charge. Its O are matched to the perfect film's by the least movement, which also names any vacant site, and a distance from the defect is from the nearest of that site and its H. r²SCAN and LAK are meta-GGAs, and HSE06 is a screened hybrid. A quadrupole coupling, as NMR sees it, is C_Q = eQV_zz/h, where V_zz is the largest principal value in size of the electric field gradient at the nucleus, with the atoms at rest and no spin. η is that tensor's asymmetry, from 0 to 1, and near 1 the sign of C_Q means little. Q is 2.85783 for ²H, −25.58 for ¹⁷O, 772 for ¹¹⁵In, 107 for ⁷¹Ga and 122 for ⁶⁷Zn, in mb (Pyykkö, Mol. Phys. 116, 1328, 2018), the last good to 8%. The cores are frozen, so their polarisation is left out. The atoms described are any H, any hydroxyl's O, the nearest metal to any H on metal and, where electrons are trapped, the nearby metal or pair of metals whose spheres gain most s electrons in r²SCAN. Beside an H, those must also match the metals that hold the electrons in our DFT code. If that leaves no O or no metal, the most changed one is added, which is that within 4 Å whose 1s level the defect moves most, up or down. In, Ga and Zn count as bonded to O within 2.65, 2.35 and 2.5 Å, and to H within 2.45, 2.2 and 2.25, and H to O within 1.3. Against PySCF's r²SCAN with all electrons in 11 small molecules, the gradients at In, Ga and Zn were on average 10 to 12% too small with the usual potentials, and 2 to 4% with semicore ones, which free the next s and p shells. With either they were about 4% too small at O, and 3% too large at H. In four cells of amorphous InGaZnO₄, semicore potentials raised In's by 10%, Ga's by 9% and Zn's by 4%. No value here is corrected for that. In five defects' cells with the usual potentials, a cutoff of 600 eV or four k-points moved an element's in r²SCAN by under 1% on average. No larger cell was tried, and no second code has repeated a film. Against seven measured couplings of Zn, Ga and O in crystalline oxides and hydroxides, r²SCAN's median miss was 20%, which misses our bar of 15%, LAK's 20% and HSE06's 18%. r²SCAN's were 20 to 26% too small at three Ga, 43% at the one Zn, and up to 17% too large at three O. With semicore potentials, which we tried afterwards, its median miss was 18%. We found none at In or H, or in a film. Sites with no such form, which can be most of them, give no value. Two sites that lead to one form count once, and a quantity is over those that have it in all its methods. The methods share their atoms, so they can agree on a difference that is only the sample's scatter."], "members": [{"member": "In:Ga:Zn = 1:0:0, cooled at 30 K/ps", "note": "Over 7 values, with a standard error of about 0.003.", "r²SCAN": 0.042, "LAK": 0.044, "HSE06": 0.044}, {"member": "In:Ga:Zn = 3:1:0, cooled at 10 K/ps", "note": "Over 8 values, with a standard error of about 0.011. In 1, the form leaves a lasting rearrangement of the film.", "r²SCAN": 0.056, "LAK": 0.058, "HSE06": 0.057}, {"member": "In:Ga:Zn = 2:1:0, cooled at 10 K/ps", "note": "Over 8 values, with a standard error of about 0.007. In 2, the form leaves a lasting rearrangement of the film.", "r²SCAN": 0.054, "LAK": 0.056, "HSE06": 0.056}, {"member": "In:Ga:Zn = 1:1:0, cooled at 10 K/ps", "note": "Over 8 values, with a standard error of about 0.003. In 1, the form relaxes to another structure in HSE06.", "r²SCAN": 0.072, "LAK": 0.075, "HSE06": 0.074}, {"member": "In:Ga:Zn = 1:2:0, cooled at 10 K/ps", "note": "Over 8 values, with a standard error of about 0.006. In 1, the form relaxes to another structure in HSE06. In 1, the form leaves a lasting rearrangement of the film.", "r²SCAN": 0.068, "LAK": 0.07, "HSE06": 0.069}, {"member": "In:Ga:Zn = 1:5:0, cooled at 10 K/ps", "note": "Over 9 values, with a standard error of about 0.004. In 1, the form leaves a lasting rearrangement of the film. In 1, the form lies over another that a wider search found at its site.", "r²SCAN": 0.068, "LAK": 0.071, "HSE06": 0.07}, {"member": "In:Ga:Zn = 0:1:0, cooled at 10 K/ps", "note": "Over 8 values, with a standard error of about 0.005.", "r²SCAN": 0.073, "LAK": 0.075, "HSE06": 0.075}], "agreement": {"margin": 0.015, "all methods": {"on_each_member's_sign": {"agree": 7, "disagree": 0}, "on_each_pair's_order": {"agree": 8, "disagree": 0, "too_close_to_tell": 13}}, "LAK against r²SCAN": {"on_each_member's_sign": {"agree": 7, "disagree": 0}, "on_each_pair's_order": {"agree": 8, "disagree": 0, "too_close_to_tell": 13}, "mean_difference": 0.00229, "mean_absolute_difference_as_percent_of_the_mean_size": 3.7, "mean_absolute_difference_in_changes_between_members_as_percent_of_their_mean_size": null}, "HSE06 against r²SCAN": {"on_each_member's_sign": {"agree": 7, "disagree": 0}, "on_each_pair's_order": {"agree": 8, "disagree": 0, "too_close_to_tell": 13}, "mean_difference": 0.00171, "mean_absolute_difference_as_percent_of_the_mean_size": 2.8, "mean_absolute_difference_in_changes_between_members_as_percent_of_their_mean_size": null}}}, {"quantity": "the mean over a film of the size of ²H's C_Q at an H on metal at charge 0, in MHz", "methods_and_checks": ["Plane-wave PAW DFT in VASP 6.6.1, with the potentials In_d, Ga_d_GW, Zn, O and H, at 450 eV, in a periodic amorphous cell of about 72 metal atoms, made self-consistent at the one k-point (¼, ¼, ¼). Each run begins with a rough one in PBEsol, which in a charged cell gives a BRMIX warning, as it starts from neutral atoms. Every run is a single point at a structure that r²SCAN relaxed in our DFT code, in a cell that a learned potential had quenched. A defect's structure is a minimum from a search about one site. It needn't be the lowest there, nor its charge the stable one. The cell has one defect for about 100 O, and a uniform background cancels any charge. Its O are matched to the perfect film's by the least movement, which also names any vacant site, and a distance from the defect is from the nearest of that site and its H. r²SCAN and LAK are meta-GGAs, and HSE06 is a screened hybrid. A quadrupole coupling, as NMR sees it, is C_Q = eQV_zz/h, where V_zz is the largest principal value in size of the electric field gradient at the nucleus, with the atoms at rest and no spin. η is that tensor's asymmetry, from 0 to 1, and near 1 the sign of C_Q means little. Q is 2.85783 for ²H, −25.58 for ¹⁷O, 772 for ¹¹⁵In, 107 for ⁷¹Ga and 122 for ⁶⁷Zn, in mb (Pyykkö, Mol. Phys. 116, 1328, 2018), the last good to 8%. The cores are frozen, so their polarisation is left out. The atoms described are any H, any hydroxyl's O, the nearest metal to any H on metal and, where electrons are trapped, the nearby metal or pair of metals whose spheres gain most s electrons in r²SCAN. Beside an H, those must also match the metals that hold the electrons in our DFT code. If that leaves no O or no metal, the most changed one is added, which is that within 4 Å whose 1s level the defect moves most, up or down. In, Ga and Zn count as bonded to O within 2.65, 2.35 and 2.5 Å, and to H within 2.45, 2.2 and 2.25, and H to O within 1.3. Against PySCF's r²SCAN with all electrons in 11 small molecules, the gradients at In, Ga and Zn were on average 10 to 12% too small with the usual potentials, and 2 to 4% with semicore ones, which free the next s and p shells. With either they were about 4% too small at O, and 3% too large at H. In four cells of amorphous InGaZnO₄, semicore potentials raised In's by 10%, Ga's by 9% and Zn's by 4%. No value here is corrected for that. In five defects' cells with the usual potentials, a cutoff of 600 eV or four k-points moved an element's in r²SCAN by under 1% on average. No larger cell was tried, and no second code has repeated a film. Against seven measured couplings of Zn, Ga and O in crystalline oxides and hydroxides, r²SCAN's median miss was 20%, which misses our bar of 15%, LAK's 20% and HSE06's 18%. r²SCAN's were 20 to 26% too small at three Ga, 43% at the one Zn, and up to 17% too large at three O. With semicore potentials, which we tried afterwards, its median miss was 18%. We found none at In or H, or in a film. Sites with no such form, which can be most of them, give no value. Two sites that lead to one form count once, and a quantity is over those that have it in all its methods. The methods share their atoms, so they can agree on a difference that is only the sample's scatter."], "members": [{"member": "In:Ga:Zn = 1:0:0, cooled at 30 K/ps", "note": "Over 14 values, with a standard error of about 0.003. In 2, the form leaves a lasting rearrangement of the film. In 2, the form relaxes to another structure in HSE06.", "r²SCAN": 0.05, "LAK": 0.052, "HSE06": 0.051}, {"member": "In:Ga:Zn = 3:1:0, cooled at 10 K/ps", "note": "Over 16 values, with a standard error of about 0.005.", "r²SCAN": 0.07, "LAK": 0.072, "HSE06": 0.071}, {"member": "In:Ga:Zn = 2:1:0, cooled at 10 K/ps", "note": "Over 16 values, with a standard error of about 0.005. In 4, the form leaves a lasting rearrangement of the film. In 2, the form relaxes to another structure in HSE06.", "r²SCAN": 0.059, "LAK": 0.061, "HSE06": 0.06}, {"member": "In:Ga:Zn = 1:1:0, cooled at 10 K/ps", "note": "Over 16 values, with a standard error of about 0.005. In 4, the form leaves a lasting rearrangement of the film.", "r²SCAN": 0.063, "LAK": 0.065, "HSE06": 0.065}, {"member": "In:Ga:Zn = 1:2:0, cooled at 10 K/ps", "note": "Over 16 values, with a standard error of about 0.004. In 6, the form leaves a lasting rearrangement of the film.", "r²SCAN": 0.076, "LAK": 0.079, "HSE06": 0.077}, {"member": "In:Ga:Zn = 1:5:0, cooled at 10 K/ps", "note": "Over 16 values, with a standard error of about 0.005. In 2, the form leaves a lasting rearrangement of the film.", "r²SCAN": 0.07, "LAK": 0.072, "HSE06": 0.071}, {"member": "In:Ga:Zn = 0:1:0, cooled at 10 K/ps", "note": "Over 16 values, with a standard error of about 0.004.", "r²SCAN": 0.078, "LAK": 0.081, "HSE06": 0.08}], "agreement": {"margin": 0.008, "all methods": {"on_each_member's_sign": {"agree": 7, "disagree": 0}, "on_each_pair's_order": {"agree": 12, "disagree": 0, "too_close_to_tell": 9}}, "LAK against r²SCAN": {"on_each_member's_sign": {"agree": 7, "disagree": 0}, "on_each_pair's_order": {"agree": 12, "disagree": 0, "too_close_to_tell": 9}, "mean_difference": 0.00229, "mean_absolute_difference_as_percent_of_the_mean_size": 3.4, "mean_absolute_difference_in_changes_between_members_as_percent_of_their_mean_size": 4.0}, "HSE06 against r²SCAN": {"on_each_member's_sign": {"agree": 7, "disagree": 0}, "on_each_pair's_order": {"agree": 12, "disagree": 0, "too_close_to_tell": 9}, "mean_difference": 0.00129, "mean_absolute_difference_as_percent_of_the_mean_size": 1.9, "mean_absolute_difference_in_changes_between_members_as_percent_of_their_mean_size": 4.0}}}, {"quantity": "the mean over a film of the size of ¹¹⁵In's C_Q at the nearest metal to an H on metal at charge 0, in MHz", "methods_and_checks": ["Plane-wave PAW DFT in VASP 6.6.1, with the potentials In_d, Ga_d_GW, Zn, O and H, at 450 eV, in a periodic amorphous cell of about 72 metal atoms, made self-consistent at the one k-point (¼, ¼, ¼). Each run begins with a rough one in PBEsol, which in a charged cell gives a BRMIX warning, as it starts from neutral atoms. Every run is a single point at a structure that r²SCAN relaxed in our DFT code, in a cell that a learned potential had quenched. A defect's structure is a minimum from a search about one site. It needn't be the lowest there, nor its charge the stable one. The cell has one defect for about 100 O, and a uniform background cancels any charge. Its O are matched to the perfect film's by the least movement, which also names any vacant site, and a distance from the defect is from the nearest of that site and its H. r²SCAN and LAK are meta-GGAs, and HSE06 is a screened hybrid. A quadrupole coupling, as NMR sees it, is C_Q = eQV_zz/h, where V_zz is the largest principal value in size of the electric field gradient at the nucleus, with the atoms at rest and no spin. η is that tensor's asymmetry, from 0 to 1, and near 1 the sign of C_Q means little. Q is 2.85783 for ²H, −25.58 for ¹⁷O, 772 for ¹¹⁵In, 107 for ⁷¹Ga and 122 for ⁶⁷Zn, in mb (Pyykkö, Mol. Phys. 116, 1328, 2018), the last good to 8%. The cores are frozen, so their polarisation is left out. The atoms described are any H, any hydroxyl's O, the nearest metal to any H on metal and, where electrons are trapped, the nearby metal or pair of metals whose spheres gain most s electrons in r²SCAN. Beside an H, those must also match the metals that hold the electrons in our DFT code. If that leaves no O or no metal, the most changed one is added, which is that within 4 Å whose 1s level the defect moves most, up or down. In, Ga and Zn count as bonded to O within 2.65, 2.35 and 2.5 Å, and to H within 2.45, 2.2 and 2.25, and H to O within 1.3. Against PySCF's r²SCAN with all electrons in 11 small molecules, the gradients at In, Ga and Zn were on average 10 to 12% too small with the usual potentials, and 2 to 4% with semicore ones, which free the next s and p shells. With either they were about 4% too small at O, and 3% too large at H. In four cells of amorphous InGaZnO₄, semicore potentials raised In's by 10%, Ga's by 9% and Zn's by 4%. No value here is corrected for that. In five defects' cells with the usual potentials, a cutoff of 600 eV or four k-points moved an element's in r²SCAN by under 1% on average. No larger cell was tried, and no second code has repeated a film. Against seven measured couplings of Zn, Ga and O in crystalline oxides and hydroxides, r²SCAN's median miss was 20%, which misses our bar of 15%, LAK's 20% and HSE06's 18%. r²SCAN's were 20 to 26% too small at three Ga, 43% at the one Zn, and up to 17% too large at three O. With semicore potentials, which we tried afterwards, its median miss was 18%. We found none at In or H, or in a film. Sites with no such form, which can be most of them, give no value. Two sites that lead to one form count once, and a quantity is over those that have it in all its methods. The methods share their atoms, so they can agree on a difference that is only the sample's scatter."], "members": [{"member": "In:Ga:Zn = 1:0:0, cooled at 30 K/ps", "note": "Over 14 values, with a standard error of about 23. In 2, the form leaves a lasting rearrangement of the film. In 2, the form relaxes to another structure in HSE06.", "r²SCAN": 259.0, "LAK": 257.0, "HSE06": 271.0}, {"member": "In:Ga:Zn = 3:1:0, cooled at 10 K/ps", "note": "Over 7 values, with a standard error of about 22.", "r²SCAN": 183.0, "LAK": 182.0, "HSE06": 190.0}, {"member": "In:Ga:Zn = 2:1:0, cooled at 10 K/ps", "note": "Over 7 values, with a standard error of about 41. In 2, the form leaves a lasting rearrangement of the film. In 1, the form relaxes to another structure in HSE06.", "r²SCAN": 191.0, "LAK": 189.0, "HSE06": 199.0}, {"member": "In:Ga:Zn = 1:1:0, cooled at 10 K/ps", "note": "Over 7 values, with a standard error of about 37. In 1, the form leaves a lasting rearrangement of the film.", "r²SCAN": 266.0, "LAK": 263.0, "HSE06": 278.0}], "agreement": {"margin": 58.0, "all methods": {"on_each_member's_sign": {"agree": 4, "disagree": 0}, "on_each_pair's_order": {"agree": 4, "disagree": 0, "too_close_to_tell": 2}}, "LAK against r²SCAN": {"on_each_member's_sign": {"agree": 4, "disagree": 0}, "on_each_pair's_order": {"agree": 4, "disagree": 0, "too_close_to_tell": 2}, "mean_difference": -2.0, "mean_absolute_difference_as_percent_of_the_mean_size": 0.9, "mean_absolute_difference_in_changes_between_members_as_percent_of_their_mean_size": null}, "HSE06 against r²SCAN": {"on_each_member's_sign": {"agree": 4, "disagree": 0}, "on_each_pair's_order": {"agree": 4, "disagree": 0, "too_close_to_tell": 2}, "mean_difference": 9.75, "mean_absolute_difference_as_percent_of_the_mean_size": 4.3, "mean_absolute_difference_in_changes_between_members_as_percent_of_their_mean_size": null}}}, {"quantity": "the mean over a film of the size of ¹⁷O's C_Q at a hydroxyl's O at charge +2, in MHz", "methods_and_checks": ["Plane-wave PAW DFT in VASP 6.6.1, with the potentials In_d, Ga_d_GW, Zn, O and H, at 450 eV, in a periodic amorphous cell of about 72 metal atoms, made self-consistent at the one k-point (¼, ¼, ¼). Each run begins with a rough one in PBEsol, which in a charged cell gives a BRMIX warning, as it starts from neutral atoms. Every run is a single point at a structure that r²SCAN relaxed in our DFT code, in a cell that a learned potential had quenched. A defect's structure is a minimum from a search about one site. It needn't be the lowest there, nor its charge the stable one. The cell has one defect for about 100 O, and a uniform background cancels any charge. Its O are matched to the perfect film's by the least movement, which also names any vacant site, and a distance from the defect is from the nearest of that site and its H. r²SCAN and LAK are meta-GGAs, and HSE06 is a screened hybrid. A quadrupole coupling, as NMR sees it, is C_Q = eQV_zz/h, where V_zz is the largest principal value in size of the electric field gradient at the nucleus, with the atoms at rest and no spin. η is that tensor's asymmetry, from 0 to 1, and near 1 the sign of C_Q means little. Q is 2.85783 for ²H, −25.58 for ¹⁷O, 772 for ¹¹⁵In, 107 for ⁷¹Ga and 122 for ⁶⁷Zn, in mb (Pyykkö, Mol. Phys. 116, 1328, 2018), the last good to 8%. The cores are frozen, so their polarisation is left out. The atoms described are any H, any hydroxyl's O, the nearest metal to any H on metal and, where electrons are trapped, the nearby metal or pair of metals whose spheres gain most s electrons in r²SCAN. Beside an H, those must also match the metals that hold the electrons in our DFT code. If that leaves no O or no metal, the most changed one is added, which is that within 4 Å whose 1s level the defect moves most, up or down. In, Ga and Zn count as bonded to O within 2.65, 2.35 and 2.5 Å, and to H within 2.45, 2.2 and 2.25, and H to O within 1.3. Against PySCF's r²SCAN with all electrons in 11 small molecules, the gradients at In, Ga and Zn were on average 10 to 12% too small with the usual potentials, and 2 to 4% with semicore ones, which free the next s and p shells. With either they were about 4% too small at O, and 3% too large at H. In four cells of amorphous InGaZnO₄, semicore potentials raised In's by 10%, Ga's by 9% and Zn's by 4%. No value here is corrected for that. In five defects' cells with the usual potentials, a cutoff of 600 eV or four k-points moved an element's in r²SCAN by under 1% on average. No larger cell was tried, and no second code has repeated a film. Against seven measured couplings of Zn, Ga and O in crystalline oxides and hydroxides, r²SCAN's median miss was 20%, which misses our bar of 15%, LAK's 20% and HSE06's 18%. r²SCAN's were 20 to 26% too small at three Ga, 43% at the one Zn, and up to 17% too large at three O. With semicore potentials, which we tried afterwards, its median miss was 18%. We found none at In or H, or in a film. Sites with no such form, which can be most of them, give no value. Two sites that lead to one form count once, and a quantity is over those that have it in all its methods. The methods share their atoms, so they can agree on a difference that is only the sample's scatter."], "members": [{"member": "In:Ga:Zn = 1:0:0, cooled at 30 K/ps", "note": "Over 7 values, with a standard error of about 0.17.", "r²SCAN": 5.35, "LAK": 5.62, "HSE06": 5.33}, {"member": "In:Ga:Zn = 3:1:0, cooled at 10 K/ps", "note": "Over 8 values, with a standard error of about 0.33. In 1, the form leaves a lasting rearrangement of the film.", "r²SCAN": 5.09, "LAK": 5.29, "HSE06": 5.11}, {"member": "In:Ga:Zn = 2:1:0, cooled at 10 K/ps", "note": "Over 8 values, with a standard error of about 0.34. In 2, the form leaves a lasting rearrangement of the film.", "r²SCAN": 5.49, "LAK": 5.59, "HSE06": 5.54}, {"member": "In:Ga:Zn = 1:1:0, cooled at 10 K/ps", "note": "Over 8 values, with a standard error of about 0.30. In 1, the form relaxes to another structure in HSE06.", "r²SCAN": 6.11, "LAK": 6.19, "HSE06": 6.18}, {"member": "In:Ga:Zn = 1:2:0, cooled at 10 K/ps", "note": "Over 8 values, with a standard error of about 0.35. In 1, the form relaxes to another structure in HSE06. In 1, the form leaves a lasting rearrangement of the film.", "r²SCAN": 6.13, "LAK": 6.15, "HSE06": 6.23}, {"member": "In:Ga:Zn = 1:5:0, cooled at 10 K/ps", "note": "Over 9 values, with a standard error of about 0.35. In 1, the form leaves a lasting rearrangement of the film. In 1, the form lies over another that a wider search found at its site.", "r²SCAN": 5.9, "LAK": 5.88, "HSE06": 5.99}, {"member": "In:Ga:Zn = 0:1:0, cooled at 10 K/ps", "note": "Over 8 values, with a standard error of about 0.42.", "r²SCAN": 6.08, "LAK": 5.97, "HSE06": 6.2}], "agreement": {"margin": 0.6, "all methods": {"on_each_member's_sign": {"agree": 7, "disagree": 0}, "on_each_pair's_order": {"agree": 3, "disagree": 0, "too_close_to_tell": 18}}, "LAK against r²SCAN": {"on_each_member's_sign": {"agree": 7, "disagree": 0}, "on_each_pair's_order": {"agree": 3, "disagree": 0, "too_close_to_tell": 18}, "mean_difference": 0.0771, "mean_absolute_difference_as_percent_of_the_mean_size": 2.0, "mean_absolute_difference_in_changes_between_members_as_percent_of_their_mean_size": null}, "HSE06 against r²SCAN": {"on_each_member's_sign": {"agree": 7, "disagree": 0}, "on_each_pair's_order": {"agree": 9, "disagree": 0, "too_close_to_tell": 12}, "mean_difference": 0.0614, "mean_absolute_difference_as_percent_of_the_mean_size": 1.2, "mean_absolute_difference_in_changes_between_members_as_percent_of_their_mean_size": null}}}, {"quantity": "the mean over a film of the size of ¹⁷O's C_Q at the most changed O within 4 Å at charge 0, in MHz", "methods_and_checks": ["Plane-wave PAW DFT in VASP 6.6.1, with the potentials In_d, Ga_d_GW, Zn, O and H, at 450 eV, in a periodic amorphous cell of about 72 metal atoms, made self-consistent at the one k-point (¼, ¼, ¼). Each run begins with a rough one in PBEsol, which in a charged cell gives a BRMIX warning, as it starts from neutral atoms. Every run is a single point at a structure that r²SCAN relaxed in our DFT code, in a cell that a learned potential had quenched. A defect's structure is a minimum from a search about one site. It needn't be the lowest there, nor its charge the stable one. The cell has one defect for about 100 O, and a uniform background cancels any charge. Its O are matched to the perfect film's by the least movement, which also names any vacant site, and a distance from the defect is from the nearest of that site and its H. r²SCAN and LAK are meta-GGAs, and HSE06 is a screened hybrid. A quadrupole coupling, as NMR sees it, is C_Q = eQV_zz/h, where V_zz is the largest principal value in size of the electric field gradient at the nucleus, with the atoms at rest and no spin. η is that tensor's asymmetry, from 0 to 1, and near 1 the sign of C_Q means little. Q is 2.85783 for ²H, −25.58 for ¹⁷O, 772 for ¹¹⁵In, 107 for ⁷¹Ga and 122 for ⁶⁷Zn, in mb (Pyykkö, Mol. Phys. 116, 1328, 2018), the last good to 8%. The cores are frozen, so their polarisation is left out. The atoms described are any H, any hydroxyl's O, the nearest metal to any H on metal and, where electrons are trapped, the nearby metal or pair of metals whose spheres gain most s electrons in r²SCAN. Beside an H, those must also match the metals that hold the electrons in our DFT code. If that leaves no O or no metal, the most changed one is added, which is that within 4 Å whose 1s level the defect moves most, up or down. In, Ga and Zn count as bonded to O within 2.65, 2.35 and 2.5 Å, and to H within 2.45, 2.2 and 2.25, and H to O within 1.3. Against PySCF's r²SCAN with all electrons in 11 small molecules, the gradients at In, Ga and Zn were on average 10 to 12% too small with the usual potentials, and 2 to 4% with semicore ones, which free the next s and p shells. With either they were about 4% too small at O, and 3% too large at H. In four cells of amorphous InGaZnO₄, semicore potentials raised In's by 10%, Ga's by 9% and Zn's by 4%. No value here is corrected for that. In five defects' cells with the usual potentials, a cutoff of 600 eV or four k-points moved an element's in r²SCAN by under 1% on average. No larger cell was tried, and no second code has repeated a film. Against seven measured couplings of Zn, Ga and O in crystalline oxides and hydroxides, r²SCAN's median miss was 20%, which misses our bar of 15%, LAK's 20% and HSE06's 18%. r²SCAN's were 20 to 26% too small at three Ga, 43% at the one Zn, and up to 17% too large at three O. With semicore potentials, which we tried afterwards, its median miss was 18%. We found none at In or H, or in a film. Sites with no such form, which can be most of them, give no value. Two sites that lead to one form count once, and a quantity is over those that have it in all its methods. The methods share their atoms, so they can agree on a difference that is only the sample's scatter."], "members": [{"member": "In:Ga:Zn = 1:0:0, cooled at 30 K/ps", "note": "Over 7 values, with a standard error of about 0.47. In 1, the form leaves a lasting rearrangement of the film. In 1, the form relaxes to another structure in HSE06.", "r²SCAN": 3.3, "LAK": 3.08, "HSE06": 3.47}, {"member": "In:Ga:Zn = 3:1:0, cooled at 10 K/ps", "note": "Over 8 values, with a standard error of about 0.61.", "r²SCAN": 3.51, "LAK": 3.3, "HSE06": 3.66}, {"member": "In:Ga:Zn = 2:1:0, cooled at 10 K/ps", "note": "Over 8 values, with a standard error of about 0.51. In 2, the form leaves a lasting rearrangement of the film. In 1, the form relaxes to another structure in HSE06.", "r²SCAN": 3.54, "LAK": 3.33, "HSE06": 3.7}, {"member": "In:Ga:Zn = 1:1:0, cooled at 10 K/ps", "note": "Over 8 values, with a standard error of about 0.44. In 2, the form leaves a lasting rearrangement of the film.", "r²SCAN": 3.79, "LAK": 3.57, "HSE06": 3.93}, {"member": "In:Ga:Zn = 1:2:0, cooled at 10 K/ps", "note": "Over 8 values, with a standard error of about 0.44. In 3, the form leaves a lasting rearrangement of the film.", "r²SCAN": 4.27, "LAK": 4.04, "HSE06": 4.43}, {"member": "In:Ga:Zn = 1:5:0, cooled at 10 K/ps", "note": "Over 8 values, with a standard error of about 0.53. In 1, the form leaves a lasting rearrangement of the film.", "r²SCAN": 3.83, "LAK": 3.58, "HSE06": 3.99}, {"member": "In:Ga:Zn = 0:1:0, cooled at 10 K/ps", "note": "Over 8 values, with a standard error of about 0.24.", "r²SCAN": 5.67, "LAK": 5.33, "HSE06": 5.86}], "agreement": {"margin": 0.87, "all methods": {"on_each_member's_sign": {"agree": 7, "disagree": 0}, "on_each_pair's_order": {"agree": 7, "disagree": 0, "too_close_to_tell": 14}}, "LAK against r²SCAN": {"on_each_member's_sign": {"agree": 7, "disagree": 0}, "on_each_pair's_order": {"agree": 7, "disagree": 0, "too_close_to_tell": 14}, "mean_difference": -0.24, "mean_absolute_difference_as_percent_of_the_mean_size": 6.0, "mean_absolute_difference_in_changes_between_members_as_percent_of_their_mean_size": null}, "HSE06 against r²SCAN": {"on_each_member's_sign": {"agree": 7, "disagree": 0}, "on_each_pair's_order": {"agree": 7, "disagree": 0, "too_close_to_tell": 14}, "mean_difference": 0.161, "mean_absolute_difference_as_percent_of_the_mean_size": 4.0, "mean_absolute_difference_in_changes_between_members_as_percent_of_their_mean_size": null}}}, {"quantity": "the mean over a film of the size of ⁷¹Ga's C_Q at the nearest metal to an H on metal at charge +2, in MHz", "methods_and_checks": ["Plane-wave PAW DFT in VASP 6.6.1, with the potentials In_d, Ga_d_GW, Zn, O and H, at 450 eV, in a periodic amorphous cell of about 72 metal atoms, made self-consistent at the one k-point (¼, ¼, ¼). Each run begins with a rough one in PBEsol, which in a charged cell gives a BRMIX warning, as it starts from neutral atoms. Every run is a single point at a structure that r²SCAN relaxed in our DFT code, in a cell that a learned potential had quenched. A defect's structure is a minimum from a search about one site. It needn't be the lowest there, nor its charge the stable one. The cell has one defect for about 100 O, and a uniform background cancels any charge. Its O are matched to the perfect film's by the least movement, which also names any vacant site, and a distance from the defect is from the nearest of that site and its H. r²SCAN and LAK are meta-GGAs, and HSE06 is a screened hybrid. A quadrupole coupling, as NMR sees it, is C_Q = eQV_zz/h, where V_zz is the largest principal value in size of the electric field gradient at the nucleus, with the atoms at rest and no spin. η is that tensor's asymmetry, from 0 to 1, and near 1 the sign of C_Q means little. Q is 2.85783 for ²H, −25.58 for ¹⁷O, 772 for ¹¹⁵In, 107 for ⁷¹Ga and 122 for ⁶⁷Zn, in mb (Pyykkö, Mol. Phys. 116, 1328, 2018), the last good to 8%. The cores are frozen, so their polarisation is left out. The atoms described are any H, any hydroxyl's O, the nearest metal to any H on metal and, where electrons are trapped, the nearby metal or pair of metals whose spheres gain most s electrons in r²SCAN. Beside an H, those must also match the metals that hold the electrons in our DFT code. If that leaves no O or no metal, the most changed one is added, which is that within 4 Å whose 1s level the defect moves most, up or down. In, Ga and Zn count as bonded to O within 2.65, 2.35 and 2.5 Å, and to H within 2.45, 2.2 and 2.25, and H to O within 1.3. Against PySCF's r²SCAN with all electrons in 11 small molecules, the gradients at In, Ga and Zn were on average 10 to 12% too small with the usual potentials, and 2 to 4% with semicore ones, which free the next s and p shells. With either they were about 4% too small at O, and 3% too large at H. In four cells of amorphous InGaZnO₄, semicore potentials raised In's by 10%, Ga's by 9% and Zn's by 4%. No value here is corrected for that. In five defects' cells with the usual potentials, a cutoff of 600 eV or four k-points moved an element's in r²SCAN by under 1% on average. No larger cell was tried, and no second code has repeated a film. Against seven measured couplings of Zn, Ga and O in crystalline oxides and hydroxides, r²SCAN's median miss was 20%, which misses our bar of 15%, LAK's 20% and HSE06's 18%. r²SCAN's were 20 to 26% too small at three Ga, 43% at the one Zn, and up to 17% too large at three O. With semicore potentials, which we tried afterwards, its median miss was 18%. We found none at In or H, or in a film. Sites with no such form, which can be most of them, give no value. Two sites that lead to one form count once, and a quantity is over those that have it in all its methods. The methods share their atoms, so they can agree on a difference that is only the sample's scatter."], "members": [{"member": "In:Ga:Zn = 3:1:0, cooled at 10 K/ps", "note": "Over 5 values, with a standard error of about 1.4. In 1, the form leaves a lasting rearrangement of the film.", "r²SCAN": 16.5, "LAK": 16.5, "HSE06": 17.2}, {"member": "In:Ga:Zn = 2:1:0, cooled at 10 K/ps", "note": "Over 5 values, with a standard error of about 1.9. In 2, the form leaves a lasting rearrangement of the film.", "r²SCAN": 19.4, "LAK": 19.4, "HSE06": 20.3}, {"member": "In:Ga:Zn = 1:1:0, cooled at 10 K/ps", "note": "Over 7 values, with a standard error of about 2.4. In 1, the form relaxes to another structure in HSE06.", "r²SCAN": 18.8, "LAK": 18.8, "HSE06": 19.5}, {"member": "In:Ga:Zn = 1:2:0, cooled at 10 K/ps", "note": "Over 8 values, with a standard error of about 2.9. In 1, the form relaxes to another structure in HSE06. In 1, the form leaves a lasting rearrangement of the film.", "r²SCAN": 25.4, "LAK": 25.5, "HSE06": 26.2}, {"member": "In:Ga:Zn = 1:5:0, cooled at 10 K/ps", "note": "Over 9 values, with a standard error of about 3.3. In 1, the form leaves a lasting rearrangement of the film. In 1, the form lies over another that a wider search found at its site.", "r²SCAN": 20.7, "LAK": 20.8, "HSE06": 21.4}, {"member": "In:Ga:Zn = 0:1:0, cooled at 10 K/ps", "note": "Over 8 values, with a standard error of about 2.1.", "r²SCAN": 16.3, "LAK": 16.4, "HSE06": 16.9}], "agreement": {"margin": 4.7, "all methods": {"on_each_member's_sign": {"agree": 6, "disagree": 0}, "on_each_pair's_order": {"agree": 4, "disagree": 0, "too_close_to_tell": 11}}, "LAK against r²SCAN": {"on_each_member's_sign": {"agree": 6, "disagree": 0}, "on_each_pair's_order": {"agree": 4, "disagree": 0, "too_close_to_tell": 11}, "mean_difference": 0.05, "mean_absolute_difference_as_percent_of_the_mean_size": 0.3, "mean_absolute_difference_in_changes_between_members_as_percent_of_their_mean_size": null}, "HSE06 against r²SCAN": {"on_each_member's_sign": {"agree": 6, "disagree": 0}, "on_each_pair's_order": {"agree": 4, "disagree": 0, "too_close_to_tell": 11}, "mean_difference": 0.733, "mean_absolute_difference_as_percent_of_the_mean_size": 3.8, "mean_absolute_difference_in_changes_between_members_as_percent_of_their_mean_size": null}}}, {"quantity": "the mean over a film of the size of ⁷¹Ga's C_Q at the nearest metal to an H on metal at charge 0, in MHz", "methods_and_checks": ["Plane-wave PAW DFT in VASP 6.6.1, with the potentials In_d, Ga_d_GW, Zn, O and H, at 450 eV, in a periodic amorphous cell of about 72 metal atoms, made self-consistent at the one k-point (¼, ¼, ¼). Each run begins with a rough one in PBEsol, which in a charged cell gives a BRMIX warning, as it starts from neutral atoms. Every run is a single point at a structure that r²SCAN relaxed in our DFT code, in a cell that a learned potential had quenched. A defect's structure is a minimum from a search about one site. It needn't be the lowest there, nor its charge the stable one. The cell has one defect for about 100 O, and a uniform background cancels any charge. Its O are matched to the perfect film's by the least movement, which also names any vacant site, and a distance from the defect is from the nearest of that site and its H. r²SCAN and LAK are meta-GGAs, and HSE06 is a screened hybrid. A quadrupole coupling, as NMR sees it, is C_Q = eQV_zz/h, where V_zz is the largest principal value in size of the electric field gradient at the nucleus, with the atoms at rest and no spin. η is that tensor's asymmetry, from 0 to 1, and near 1 the sign of C_Q means little. Q is 2.85783 for ²H, −25.58 for ¹⁷O, 772 for ¹¹⁵In, 107 for ⁷¹Ga and 122 for ⁶⁷Zn, in mb (Pyykkö, Mol. Phys. 116, 1328, 2018), the last good to 8%. The cores are frozen, so their polarisation is left out. The atoms described are any H, any hydroxyl's O, the nearest metal to any H on metal and, where electrons are trapped, the nearby metal or pair of metals whose spheres gain most s electrons in r²SCAN. Beside an H, those must also match the metals that hold the electrons in our DFT code. If that leaves no O or no metal, the most changed one is added, which is that within 4 Å whose 1s level the defect moves most, up or down. In, Ga and Zn count as bonded to O within 2.65, 2.35 and 2.5 Å, and to H within 2.45, 2.2 and 2.25, and H to O within 1.3. Against PySCF's r²SCAN with all electrons in 11 small molecules, the gradients at In, Ga and Zn were on average 10 to 12% too small with the usual potentials, and 2 to 4% with semicore ones, which free the next s and p shells. With either they were about 4% too small at O, and 3% too large at H. In four cells of amorphous InGaZnO₄, semicore potentials raised In's by 10%, Ga's by 9% and Zn's by 4%. No value here is corrected for that. In five defects' cells with the usual potentials, a cutoff of 600 eV or four k-points moved an element's in r²SCAN by under 1% on average. No larger cell was tried, and no second code has repeated a film. Against seven measured couplings of Zn, Ga and O in crystalline oxides and hydroxides, r²SCAN's median miss was 20%, which misses our bar of 15%, LAK's 20% and HSE06's 18%. r²SCAN's were 20 to 26% too small at three Ga, 43% at the one Zn, and up to 17% too large at three O. With semicore potentials, which we tried afterwards, its median miss was 18%. We found none at In or H, or in a film. Sites with no such form, which can be most of them, give no value. Two sites that lead to one form count once, and a quantity is over those that have it in all its methods. The methods share their atoms, so they can agree on a difference that is only the sample's scatter."], "members": [{"member": "In:Ga:Zn = 3:1:0, cooled at 10 K/ps", "note": "Over 9 values, with a standard error of about 2.7.", "r²SCAN": 21.4, "LAK": 21.5, "HSE06": 22.0}, {"member": "In:Ga:Zn = 2:1:0, cooled at 10 K/ps", "note": "Over 9 values, with a standard error of about 3.0. In 2, the form leaves a lasting rearrangement of the film. In 1, the form relaxes to another structure in HSE06.", "r²SCAN": 18.5, "LAK": 18.6, "HSE06": 19.0}, {"member": "In:Ga:Zn = 1:1:0, cooled at 10 K/ps", "note": "Over 9 values, with a standard error of about 1.9. In 3, the form leaves a lasting rearrangement of the film.", "r²SCAN": 19.7, "LAK": 19.8, "HSE06": 20.2}, {"member": "In:Ga:Zn = 1:2:0, cooled at 10 K/ps", "note": "Over 15 values, with a standard error of about 2.3. In 5, the form leaves a lasting rearrangement of the film.", "r²SCAN": 28.9, "LAK": 29.0, "HSE06": 29.7}, {"member": "In:Ga:Zn = 1:5:0, cooled at 10 K/ps", "note": "Over 16 values, with a standard error of about 1.9. In 2, the form leaves a lasting rearrangement of the film.", "r²SCAN": 22.1, "LAK": 22.2, "HSE06": 22.8}, {"member": "In:Ga:Zn = 0:1:0, cooled at 10 K/ps", "note": "Over 16 values, with a standard error of about 2.6.", "r²SCAN": 21.8, "LAK": 21.8, "HSE06": 22.3}], "agreement": {"margin": 4.2, "all methods": {"on_each_member's_sign": {"agree": 6, "disagree": 0}, "on_each_pair's_order": {"agree": 5, "disagree": 0, "too_close_to_tell": 10}}, "LAK against r²SCAN": {"on_each_member's_sign": {"agree": 6, "disagree": 0}, "on_each_pair's_order": {"agree": 5, "disagree": 0, "too_close_to_tell": 10}, "mean_difference": 0.0833, "mean_absolute_difference_as_percent_of_the_mean_size": 0.4, "mean_absolute_difference_in_changes_between_members_as_percent_of_their_mean_size": null}, "HSE06 against r²SCAN": {"on_each_member's_sign": {"agree": 6, "disagree": 0}, "on_each_pair's_order": {"agree": 5, "disagree": 0, "too_close_to_tell": 10}, "mean_difference": 0.6, "mean_absolute_difference_as_percent_of_the_mean_size": 2.7, "mean_absolute_difference_in_changes_between_members_as_percent_of_their_mean_size": null}}}]}